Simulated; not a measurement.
{"formula": "PuVO5", "space_group": "C2/c", "property": "electric field gradients and quadrupole couplings", "method": {"name": "r²SCAN+U (U = 1 eV on Pu and 1 eV on V)", "program": "dft", "known_error": "In our tests on 74 crystals, none a known magnet or with a U, 83 quadrupole couplings lay typically 10% from the measured ones, but small ones can be far off, and in four salts with nearly degenerate d orbitals Fe's Mössbauer splittings were mostly 1.6 to 3 times too large."}, "notes": ["The gradients are for atoms at rest. Vzz is the tensor's principal value of largest size. A coupling is the size of eQVzz/h, for the isotope's tabulated quadrupole moment Q (Stone, IAEA, INDC(NDS)-0833, 2021). A site's number counts its element's sites in the structure's order.", "Spin–orbit coupling is left out, which can move the gradients at and beside Pu. In our tests it moved some heavy elements' by next to nothing, and Bi's in Bi₂Se₃ by over half.", "The gradients are those of the magnetic state, whose order, uneven filling of the orbitals or slight distortion can give a site a gradient or an asymmetry that the structure's symmetry forbids. Where it makes a site's atoms differ, the largest is given. An NQR line leaves out the hyperfine field of that order, which would split it.", "The remaining notes are on the crystal's structure and ground state.", "r²SCAN+U can choose the wrong magnetic order, or give one to a crystal that really has none."], "caution": "Some of these results are doubtful; see the notes after them.", "structure": {"cell": {"a": 8.202, "b": 7.935, "c": 7.889, "beta": 119.58}, "sites": [["Pu", "4a", 0, 0, 0], ["V", "4e", 0, 0.3889, 0.25], ["O", "4e", 0, 0.9273, 0.25], ["O", "8f", -0.0148, 0.2632, 0.067], ["O", "8f", 0.1971, 0.5108, 0.3402]], "relaxed_in": "r²SCAN+U (U = 1 eV on Pu and 1 eV on V)", "starting_structure": "a calculated one from the Alexandria database"}, "values": {"sites": {"Pu": {"Vzz_1e21_V_per_m2": null}, "V": {"Vzz_1e21_V_per_m2": -1.82, "asymmetry": 0.13, "Vzz_axis": "at 35° to its shortest bond (to O)", "isotope": "51V", "quadrupole_coupling_size_MHz": 2.28, "highest_NQR_line_MHz": 0.488}, "O1": {"Vzz_1e21_V_per_m2": 5.89, "asymmetry": 0.4, "isotope": "17O", "quadrupole_coupling_size_MHz": 3.65, "highest_NQR_line_MHz": 1.06}, "O2": {"Vzz_1e21_V_per_m2": 3.45, "asymmetry": 0.29, "isotope": "17O", "quadrupole_coupling_size_MHz": 2.14, "highest_NQR_line_MHz": 0.631}, "O3": {"Vzz_1e21_V_per_m2": 3.82, "asymmetry": 0.39, "isotope": "17O", "quadrupole_coupling_size_MHz": 2.37, "highest_NQR_line_MHz": 0.69}}}, "ground_state": {"method": "r²SCAN+U", "program": "dft", "energy_above_hull_meV_per_atom": 74, "magnetic_order": "ferromagnetic"}, "notes_on_the_results": {"notes": ["In 10²¹ V/m², Vzz comes out as −7.92 (asymmetry 0.96) at Pu. That isn't given as a value, since the f shell may be partly filled, and this calculation can't be relied on for which of its orbitals are filled.", "By Löwdin's projections, V's d orbitals hold 3.21 electrons, and dxy + dx²−y² − (dxz + dyz)/2 − dz² is −0.05, with z along the axis of Vzz. These counts move charge from anions to cations, so they compare only between sites with like neighbours, and to about 0.03 electron. A positive imbalance makes Vzz more positive, but uneven p orbitals, which aren't counted, often outweigh it.", "Where the asymmetry is near 1, Vzz's sign and axis say little.", "The remaining notes are on the crystal's structure and ground state.", "The ground state's moments on plutonium are the spins alone, without the orbital moments that spin–orbit coupling brings. The real moments on plutonium, and their order, may be quite different, or they may vanish.", "The electrons with a U may settle in several states, and this is the lowest that a search found in this cell."]}, "run_times": {"this_property": ["r²SCAN+U single point with electric field gradients (14 atoms, 384 k-points, spin-polarised): 73 s on 16 vCPUs (Intel Xeon).", "r²SCAN+U single point (14 atoms, 384 k-points, spin-polarised): 73 s on 16 vCPUs (Intel Xeon).", "Together these used 39 vCPU-minutes."]}}